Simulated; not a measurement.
{"material": "amorphous SiO₂/largely crystalline HfO₂ with an oxide layer of Ac, at 10.9×10¹⁴ cations/cm²", "family": "thinner and thicker dipole layers between amorphous silica and largely crystalline hafnia", "design": {"dopant": "Ac", "codopant": null, "share": 50, "cations": 12}, "added_cations_1e14_per_cm2": {"Ac": 10.88}, "method": "Learned potentials made this structure. NEP89 quenched the two films, and PET-MAD relaxed them, and then, with every mass set to 25 u, melted the middle of the stack at 5000 K, held it at 3200 K for 4.5 ps, cooled it to 1400 K in 9 ps and then to 100 K, and relaxed it. r²SCAN at 500 eV (PAW, Γ point, dipole correction) then relaxed it for up to 12 steps, towards 0.12 eV/Å. Atoms tagged 0 stayed where the potentials put them, and those tagged 2 moved as one body. The undoped stacks' and crystalline oxides' values were calculated beforehand in the DFT code, with the same PAW files. A threshold shift is the vacuum step of a blank, which is the same stack with a layer of HfO₂, less this stack's. The blank's layer has as many cations as this one. What HSE06 adds to the blank is taken from a blank with eight. No cell was tested for whether bonds still join the silica to the hafnia.", "check_against_measurements": "At this dose the method failed its check. With La, Al and Y, mean shifts from the blank were 0.37 V off, where predicting no shift gives 0.29, though the three came out in the measured order. From the stack with no layer, which wasn't the check's zero, they were 0.20 V off. The measured values were interpolated or scaled from other doses, and the other elements and quantities are unchecked at this one. No measured shift was compared for Ac.", "limits": "There is no silicon channel, gate metal or fixed charge, and the layer was put at the interface by hand. The potentials have no explicit long-range electrostatics. PET-MAD's energies favour large dipoles more than r²SCAN's do, so it probably exaggerates differences between layers. The slab's free faces can set its gap. The melt's height is fixed by an assumed volume for each oxide, which the added thickness mostly repeats.", "note": "This is one small glass. Its step scatters from glass to glass by 0.6 to 1.2 V, depending on the layer, so only the mean of many is a prediction. A state's shares are as the DFT code divides it among the atoms, and another division would give other shares.", "zero_of_the_shifts": "The blank only adds HfO₂ to HfO₂, which should shift nothing, yet its vacuum step lies 0.41 ± 0.05 V from that of the stack with no layer, for an unknown cause. So the zero of these shifts is unsure by about that much, and those from the blank were mostly more negative than the measured ones.", "threshold_shift_of_all_cells_V": {"mean": -0.761, "standard_error": 0.081, "cells": 127, "mean_from_the_stack_with_no_layer": -0.349}, "r2SCAN": {"vacuum_step_hafnia_less_silica_eV": -0.537, "slab_gap_eV": 3.776, "highest_filled_state_shares": {"O": 0.95, "Si": 0.0, "Hf": 0.04, "Ac": 0.01}, "lowest_empty_state_shares": {"O": 0.66, "Si": 0.03, "Hf": 0.08, "Ac": 0.24}, "threshold_shift_V": -0.916, "largest_force_left_eV_per_angstrom": 0.052, "dopants": {"Ac": {"effective_coordination_number": 5.6, "oxygen_bond_angstrom": 2.526, "share_of_its_oxygens_on_Si": 0.29, "share_of_its_oxygens_on_Hf": 0.69}}, "Si_O_Si_bridges": 42, "oxygens_on_one_Si": 12, "O_O_bonds": 0}, "structure_from_the_learned_potentials": {"cell_angstrom": [10.5, 10.5, 31.0], "elements": "O Si O Si O O Si Si O Si O Si O O O O Si O O O O Si Si O O O Si O O O O O Si O O O O Si O O O O Si O O Si Si Si O O O Si O O Si O O O O O O Si Si O O O O O Si Si Si Si O O O O O Hf O Hf O Hf O O O O Hf O O O Hf O O O Hf Hf O O O O O Hf O O O Hf O O O O O Hf Hf Hf Hf Hf Hf O O Hf O O O O Hf Hf O Hf O O Hf O Hf O O O O Hf Hf Hf O O O O Ac Ac Ac O Ac Ac O O O O Ac Ac O O O Ac O O Ac O O Ac O Ac O O O O O Ac", "tags": "110001111000001110101000011001101010100010010100000011001001111111111100121211121111221212211211111221221222122112122122212212122222111122121211111111111111111111111111111111", "positions_angstrom": [[3.234, 2.719, 12.182], [6.409, 2.478, 10.778], [5.775, 4.204, 5.285], [0.482, 7.724, 5.929], [7.397, 4.171, 7.295], [3.022, 3.682, 9.683], [5.481, 10.305, 10.515], [4.132, 6.814, 11.517], [7.476, 0.765, 14.868], [7.151, 4.893, 5.848], [1.87, 5.605, 8.164], [2.647, 4.184, 8.174], [4.549, 8.046, 6.186], [10.038, 4.964, 7.16], [6.958, 2.74, 9.332], [7.585, 5.36, 10.025], [6.538, 6.475, 9.478], [0.224, 9.252, 5.384], [7.619, 7.702, 9.463], [6.677, 8.81, 7.299], [5.496, 9.768, 12.032], [1.114, 0.074, 5.837], [10.056, 5.0, 5.529], [2.691, 8.866, 8.09], [0.391, 0.531, 7.205], [0.462, 4.032, 13.732], [3.759, 3.754, 11.115], [0.072, 7.45, 7.504], [1.223, 1.496, 5.056], [10.205, 5.874, 9.688], [9.19, 10.093, 11.792], [8.544, 4.627, 5.024], [2.845, 9.025, 9.687], [0.797, 4.043, 5.048], [10.168, 2.011, 12.134], [3.434, 2.932, 5.34], [6.884, 10.109, 9.722], [5.918, 7.465, 6.818], [4.088, 4.281, 7.439], [10.306, 6.548, 5.046], [8.497, 3.105, 13.921], [8.363, 1.619, 7.39], [0.286, 5.98, 8.185], [9.242, 4.383, 11.726], [2.669, 10.062, 5.89], [9.025, 5.686, 10.801], [9.507, 0.617, 8.012], [7.537, 9.067, 8.645], [5.611, 6.534, 8.11], [2.092, 7.518, 5.877], [8.942, 9.605, 8.117], [4.738, 3.371, 6.243], [7.68, 1.786, 11.522], [9.617, 1.138, 9.601], [7.131, 2.637, 7.78], [1.788, 3.089, 7.302], [9.059, 6.974, 11.774], [5.706, 2.26, 7.013], [6.842, 6.506, 5.881], [8.606, 4.266, 18.443], [4.33, 9.671, 9.659], [9.733, 3.388, 12.901], [7.254, 2.37, 14.702], [5.56, 6.817, 10.726], [5.473, 3.755, 11.217], [3.016, 4.282, 14.582], [1.676, 6.475, 13.666], [1.697, 9.768, 10.474], [9.189, 1.1, 11.177], [1.556, 5.038, 14.403], [1.808, 2.898, 5.664], [3.081, 8.616, 6.524], [7.591, 8.362, 14.91], [1.978, 9.039, 25.972], [4.904, 9.698, 15.64], [5.478, 9.037, 25.967], [5.266, 4.016, 18.384], [0.132, 0.586, 21.08], [8.732, 5.176, 22.298], [3.729, 2.639, 25.534], [2.957, 1.612, 16.715], [0.173, 7.358, 21.97], [6.052, 2.749, 20.749], [7.681, 8.284, 17.408], [3.731, 4.109, 24.143], [7.23, 4.108, 24.152], [10.182, 4.464, 17.27], [1.987, 6.596, 25.916], [0.248, 0.349, 19.037], [0.228, 4.112, 24.155], [7.228, 2.635, 25.538], [10.414, 8.829, 14.787], [10.308, 8.34, 17.706], [8.978, 6.595, 25.923], [3.888, 7.011, 21.941], [3.93, 0.064, 17.407], [0.351, 6.186, 20.415], [8.977, 0.27, 22.333], [0.041, 2.698, 21.023], [1.982, 3.788, 25.964], [7.232, 1.383, 23.952], [9.282, 7.807, 16.031], [3.736, 6.637, 23.957], [0.22, 1.386, 23.957], [3.789, 6.227, 20.088], [5.481, 5.226, 24.44], [0.226, 9.357, 24.158], [7.231, 6.635, 23.961], [5.767, 0.078, 22.264], [3.727, 9.357, 24.151], [8.976, 3.786, 25.971], [6.905, 9.867, 16.208], [4.989, 4.448, 20.36], [3.73, 7.888, 25.544], [1.282, 4.33, 20.696], [0.228, 7.891, 25.551], [8.978, 5.227, 24.447], [2.012, 5.349, 22.302], [5.479, 1.343, 25.904], [7.228, 7.887, 25.548], [3.727, 1.382, 23.952], [10.372, 8.957, 20.581], [7.23, 9.355, 24.153], [5.48, 6.593, 25.917], [8.889, 9.302, 18.941], [0.227, 2.639, 25.542], [1.235, 5.331, 16.0], [5.479, 10.471, 24.434], [0.23, 6.638, 23.966], [8.976, 9.038, 25.976], [1.977, 10.474, 24.44], [5.476, 3.785, 25.964], [7.266, 6.554, 21.724], [10.25, 2.688, 16.591], [4.85, 5.891, 16.033], [6.723, 5.56, 20.056], [1.976, 1.347, 25.908], [8.976, 10.475, 24.441], [7.387, 9.54, 21.676], [1.981, 5.228, 24.441], [5.414, 5.345, 22.268], [8.974, 1.344, 25.914], [8.009, 0.331, 20.073], [2.17, 8.029, 21.718], [3.192, 4.008, 17.173], [3.918, 1.138, 21.296], [8.076, 2.811, 22.032], [5.873, 2.525, 13.825], [6.837, 5.858, 17.682], [0.787, 8.605, 12.38], [8.581, 0.136, 17.29], [1.798, 0.301, 22.026], [3.512, 10.223, 19.318], [2.521, 9.168, 17.001], [3.246, 7.851, 15.121], [0.451, 0.485, 16.58], [6.97, 3.192, 16.071], [3.588, 5.287, 11.68], [3.029, 7.649, 10.673], [1.865, 8.257, 19.232], [5.894, 0.426, 17.671], [7.616, 8.212, 20.107], [4.029, 0.868, 13.361], [4.572, 7.192, 13.03], [3.144, 3.435, 20.441], [7.486, 8.565, 12.577], [5.7, 7.955, 21.903], [5.219, 4.846, 13.939], [8.715, 7.951, 22.324], [1.241, 4.408, 18.6], [5.203, 1.379, 10.736], [9.004, 5.877, 16.236], [2.536, 9.6, 13.658], [7.391, 2.192, 18.36]]}, "structure_after_r2SCAN": {"cell_angstrom": [10.5, 10.5, 31.0], "elements": "O Si O Si O O Si Si O Si O Si O O O O Si O O O O Si Si O O O Si O O O O O Si O O O O Si O O O O Si O O Si Si Si O O O Si O O Si O O O O O O Si Si O O O O O Si Si Si Si O O O O O Hf O Hf O Hf O O O O Hf O O O Hf O O O Hf Hf O O O O O Hf O O O Hf O O O O O Hf Hf Hf Hf Hf Hf O O Hf O O O O Hf Hf O Hf O O Hf O Hf O O O O Hf Hf Hf O O O O Ac Ac Ac O Ac Ac O O O O Ac Ac O O O Ac O O Ac O O Ac O Ac O O O O O Ac", "tags": "110001111000001110101000011001101010100010010100000011001001111111111100121211121111221212211211111221221222122112122122212212122222111122121211111111111111111111111111111111", "positions_angstrom": [[3.22, 2.759, 12.162], [6.372, 2.456, 10.751], [5.775, 4.204, 5.285], [0.482, 7.724, 5.929], [7.397, 4.171, 7.295], [2.999, 3.66, 9.657], [5.429, 10.332, 10.485], [4.162, 6.814, 11.505], [7.313, 0.717, 14.766], [7.151, 4.893, 5.848], [1.87, 5.605, 8.164], [2.647, 4.184, 8.174], [4.549, 8.046, 6.186], [10.038, 4.964, 7.16], [6.998, 2.746, 9.326], [7.562, 5.318, 9.953], [6.553, 6.478, 9.466], [0.224, 9.252, 5.384], [7.667, 7.67, 9.401], [6.677, 8.81, 7.299], [5.406, 9.84, 12.008], [1.114, 0.074, 5.837], [10.056, 5.0, 5.529], [2.691, 8.866, 8.09], [0.391, 0.531, 7.205], [0.332, 3.956, 13.656], [3.762, 3.755, 11.079], [0.072, 7.45, 7.504], [1.223, 1.496, 5.056], [10.184, 5.878, 9.673], [9.112, 9.991, 11.663], [8.544, 4.627, 5.024], [2.834, 9.015, 9.693], [0.797, 4.043, 5.048], [10.103, 1.882, 12.145], [3.434, 2.932, 5.34], [6.85, 10.07, 9.721], [5.918, 7.465, 6.818], [4.088, 4.281, 7.439], [10.306, 6.548, 5.046], [8.367, 3.066, 13.805], [8.363, 1.619, 7.39], [0.286, 5.98, 8.185], [9.233, 4.231, 11.561], [2.669, 10.062, 5.89], [8.982, 5.604, 10.762], [9.507, 0.617, 8.012], [7.537, 9.067, 8.645], [5.611, 6.534, 8.11], [2.092, 7.518, 5.877], [8.942, 9.605, 8.117], [4.738, 3.371, 6.243], [7.629, 1.703, 11.462], [9.619, 1.141, 9.581], [7.131, 2.637, 7.78], [1.788, 3.089, 7.302], [8.938, 6.83, 11.8], [5.706, 2.26, 7.013], [6.842, 6.506, 5.881], [8.365, 4.276, 18.32], [4.318, 9.651, 9.614], [9.635, 3.292, 12.82], [7.091, 2.31, 14.516], [5.602, 6.874, 10.713], [5.464, 3.769, 11.131], [2.825, 4.137, 14.576], [1.605, 6.354, 13.545], [1.649, 9.734, 10.428], [9.133, 1.017, 11.14], [1.417, 4.956, 14.337], [1.808, 2.898, 5.664], [3.081, 8.616, 6.524], [7.343, 8.305, 14.869], [1.706, 9.09, 25.878], [4.704, 9.685, 15.548], [5.206, 9.088, 25.874], [5.072, 3.983, 18.309], [-0.141, 0.597, 20.968], [8.496, 5.254, 22.224], [3.457, 2.69, 25.44], [2.752, 1.539, 16.573], [-0.136, 7.372, 21.866], [5.744, 2.74, 20.696], [7.453, 8.291, 17.352], [3.459, 4.16, 24.049], [6.958, 4.158, 24.058], [9.944, 4.444, 17.146], [1.715, 6.647, 25.822], [0.074, 0.308, 18.948], [-0.044, 4.163, 24.061], [6.956, 2.686, 25.444], [10.149, 8.725, 14.64], [10.072, 8.359, 17.612], [8.706, 6.646, 25.829], [3.596, 6.99, 21.83], [3.727, 0.02, 17.31], [0.08, 6.202, 20.328], [8.719, 0.302, 22.248], [-0.212, 2.717, 20.909], [1.71, 3.838, 25.87], [6.96, 1.433, 23.858], [9.05, 7.781, 15.952], [3.465, 6.688, 23.864], [-0.051, 1.437, 23.863], [3.532, 6.237, 19.967], [5.209, 5.277, 24.346], [-0.046, 9.408, 24.064], [6.959, 6.686, 23.867], [5.506, 0.108, 22.186], [3.455, 9.408, 24.057], [8.704, 3.837, 25.878], [6.699, 9.851, 16.128], [4.75, 4.449, 20.256], [3.458, 7.939, 25.45], [1.014, 4.346, 20.576], [-0.044, 7.941, 25.457], [8.706, 5.278, 24.354], [1.779, 5.332, 22.207], [5.208, 1.394, 25.81], [6.956, 7.938, 25.454], [3.455, 1.433, 23.858], [10.085, 8.961, 20.511], [6.958, 9.405, 24.06], [5.208, 6.644, 25.823], [8.647, 9.308, 18.848], [-0.045, 2.69, 25.448], [1.026, 5.312, 15.901], [5.207, 10.522, 24.341], [-0.042, 6.689, 23.872], [8.704, 9.089, 25.882], [1.705, 10.525, 24.347], [5.204, 3.836, 25.87], [6.978, 6.605, 21.633], [9.991, 2.648, 16.523], [4.589, 5.867, 16.041], [6.489, 5.54, 20.005], [1.705, 1.398, 25.814], [8.705, 10.526, 24.348], [7.119, 9.59, 21.572], [1.709, 5.279, 24.348], [5.122, 5.357, 22.186], [8.702, 1.395, 25.821], [7.819, 0.361, 19.972], [1.879, 8.007, 21.658], [2.955, 3.968, 17.146], [3.628, 1.177, 21.202], [7.802, 2.849, 21.901], [5.787, 2.419, 13.538], [6.597, 5.889, 17.617], [0.651, 8.466, 12.286], [8.369, 0.125, 17.189], [1.49, 0.308, 21.968], [3.307, 10.22, 19.226], [2.311, 9.134, 16.919], [3.101, 7.768, 15.069], [0.257, 0.412, 16.468], [6.668, 3.194, 15.819], [3.595, 5.299, 11.605], [3.058, 7.642, 10.655], [1.614, 8.291, 19.155], [5.684, 0.408, 17.581], [7.335, 8.239, 20.021], [3.824, 0.822, 13.397], [4.618, 7.16, 13.013], [2.878, 3.465, 20.279], [7.352, 8.533, 12.546], [5.401, 7.96, 21.809], [5.045, 4.712, 13.969], [8.415, 8.004, 22.244], [0.954, 4.444, 18.509], [5.147, 1.408, 10.554], [8.78, 5.863, 16.129], [2.341, 9.521, 13.602], [7.178, 2.196, 18.195]]}, "run_times": ["melt and quench of 2 cells with the learned potential PET-MAD, 64 runs (174 atoms): 2,699 to 5,147 s each on 4 vCPUs (AMD EPYC, Intel Xeon).", "r²SCAN relaxation, 128 runs (174 atoms): 419 to 4,135 s each on 16 vCPUs (AMD EPYC, Intel Xeon).", "a step, with no result as it stopped with an error, 8 runs: 7 to 9 s each on 16 vCPUs (AMD EPYC, Intel Xeon)."]}